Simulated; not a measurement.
{"formula": "MnRhZnGa", "space_group": "F-43m", "property": "Bader charges", "method": {"name": "r²SCAN, with Bader's analysis of the density", "program": "our DFT code", "known_error": "In our tests on over 100 crystals, our DFT code's and VASP's mean charges of an element differed by 0.01 e in the median, and by about 0.3 e at most, in perchlorates, where our DFT code's match a calculation with all the electrons."}, "notes": ["A Bader charge is not an oxidation state: in a salt it's usually smaller, and in an alloy it also counts how the atoms share the space.", "Our own script averages the atoms' charges, and gives any maximum of the density on a bond between two like atoms of a non-metal or metalloid to those atoms.", "Electrons between the atoms, as in an electride, count as an atom's unless the density has a maximum there.", "The remaining notes are on the crystal's structure and ground state.", "r²SCAN can give a metal moments that are too large, or that the real one lacks, and can choose the wrong order."], "structure": {"cell": {"a": 6.033}, "sites": [["Mn", "4a", 0, 0, 0], ["Rh", "4b", 0.5, 0.5, 0.5], ["Zn", "4c", 0.25, 0.25, 0.25], ["Ga", "4d", 0.75, 0.75, 0.75]], "relaxed_in": "r²SCAN", "starting_structure": "a calculated one from the Open Quantum Materials Database"}, "values": {"mean_charges_e": {"Mn": 0.62, "Rh": -0.95, "Zn": 0.19, "Ga": 0.14}, "mean_basin_volumes_Å3": {"Mn": 11.6, "Rh": 18.1, "Zn": 11.9, "Ga": 13.3}}, "ground_state": {"method": "r²SCAN", "program": "our DFT code", "energy_above_hull_meV_per_atom": 15, "magnetic_order": "ferromagnetic"}, "run_times": {"this_property": ["Our DFT code, r²SCAN single point with Bader charges (4 atoms, 16×16×16 k-mesh, spin-polarised): 79 s on 4 vCPUs (Intel Xeon)."]}}